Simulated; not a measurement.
{"formula": "MnFeO(BO3)", "space_group": "Pnma", "property": "relaxed structure and formation energy", "method": {"name": "r²SCAN+U (U = 1.7 eV on Mn and 2.5 eV on Fe)", "program": "dft", "known_error": "On oxides and halides with a U in our tests, it missed measured formation enthalpies by 0.03 eV per atom and volumes by 1% on average. Its competing phases and elements may have used any of our builds. Put on one zero, their energies agreed within 0.13 meV per atom in nine of ten, but about one magnetic run in fifty ended in another state."}, "notes": ["The hull is built from a list of measured and predicted phases of these elements, in the same method. Most of those were relaxed by a learned potential and then loosely by DFT, which in a few left the potential's cell as it was.", "The energies of the metals with a U, and of O₂, F₂ and Cl₂, each have a shift that is fitted to measured formation enthalpies.", "A label such as O1 counts that element's sites, in the structure's order.", "The formation energy is relative to Mn's fitted energy, Fe's fitted energy, α-rhombohedral B and O₂'s fitted energy.", "In our tests on oxides, the gap in r²SCAN with a U missed measured ones by 0.5 eV on average, and was about as often too wide as too narrow.", "r²SCAN+U can choose the wrong magnetic order, or give one to a crystal that really has none."], "values": {"formation_energy_eV_per_atom": -2.169, "energy_above_hull_meV_per_atom": 10, "band_gap_eV": 0.78, "gap_is_direct": true, "least_direct_gap_eV": 0.78, "density_g_per_cm3": 4.32, "volume_Å3_per_atom": 10.18, "magnetic_order": "ferrimagnetic", "kind_of_order_is_decided_in_this_method": true, "net_moment_μB_per_formula_unit": 0.0, "dimensions_of_bonding": 3, "is_polar": false, "nearest_neighbours_Å": {"B–O": 1.35, "Fe–O": 2.01, "Mn–O": 2.08}, "neighbours": {"Mn": "6 O at 2.08 to 2.30 Å [MnO₆ octahedron, uneven bonds, angles 76 to 101°]", "Fe": "6 O at 2.01 to 2.14 Å [FeO₆ octahedron, angles 81 to 103°]", "B": "3 O (1 at 1.35, 1 at 1.39 and 1 at 1.40 Å)", "O1": "3 Fe (1 at 2.01 and 2 at 2.02 Å) and 1 Mn at 2.11 Å", "O2": "1 B at 1.35 Å and 2 Mn at 2.08 Å", "O3": "1 B at 1.39 Å, 1 Fe at 2.05 Å and 2 Mn at 2.26 Å", "O4": "1 B at 1.40 Å, 2 Fe at 2.14 Å and 1 Mn at 2.30 Å"}, "shortest_distances_of_other_pairs_Å": {"Fe–Fe": 2.98, "Mn–Mn": 3.16, "Mn–Fe": 3.35}, "lowest_mixture_of_other_formulas": [{"formula": "MnFe2O4", "space_group": "Fd-3m", "share_of_atoms": 0.5, "formation_energy_eV_per_atom": -1.826}, {"formula": "Mn4B6O13", "space_group": "I-43m", "share_of_atoms": 0.329, "formation_energy_eV_per_atom": -2.493, "structure_is_by_analogy": true}, {"formula": "MnB4O7", "space_group": "Pbca", "share_of_atoms": 0.171, "formation_energy_eV_per_atom": -2.604, "structure_is_from": "the Materials Project"}], "energy_above_that_mixture_meV_per_atom": 10}, "structure": {"cell": {"a": 9.55, "b": 3.158, "c": 9.453}, "sites": [["Mn", "4c", 0.0976, 0.25, 0.1823], ["Fe", "4c", 0.116, 0.25, 0.5641], ["B", "4c", 0.1733, 0.25, 0.8678], ["O", "4c", 0.0047, 0.25, 0.3842], ["O", "4c", 0.0326, 0.25, 0.8729], ["O", "4c", 0.2432, 0.25, 0.7387], ["O", "4c", 0.2495, 0.25, 0.9941]], "relaxed_in": "r²SCAN+U (U = 1.7 eV on Mn and 2.5 eV on Fe)", "before_relaxation": {"source": "a calculated one from the Materials Project", "space_group": "Pm", "cell": {"a": 9.508, "b": 3.225, "c": 9.537, "beta": 90.58}, "sites": [["Mn", "1a", 0, 0, 0], ["Mn", "1a", 0.4924, 0, 0.1182], ["Mn", "1b", 0.2001, 0.5, 0.615], ["Mn", "1b", 0.6998, 0.5, 0.492], ["Fe", "1a", 0.4813, 0, 0.736], ["Fe", "1a", 0.985, 0, 0.3699], ["Fe", "1b", 0.2194, 0.5, 0.2419], ["Fe", "1b", 0.7154, 0.5, 0.874], ["B", "1a", 0.4267, 0, 0.4312], ["B", "1a", 0.9338, 0, 0.6785], ["B", "1b", 0.2636, 0.5, 0.9297], ["B", "1b", 0.7653, 0.5, 0.1801], ["O", "1a", 0.0765, 0, 0.6799], ["O", "1a", 0.0871, 0, 0.1942], ["O", "1a", 0.3505, 0, 0.5584], ["O", "1a", 0.3568, 0, 0.3032], ["O", "1a", 0.5684, 0, 0.4416], ["O", "1a", 0.5929, 0, 0.919], ["O", "1a", 0.8594, 0, 0.8074], ["O", "1a", 0.8599, 0, 0.552], ["O", "1b", 0.103, 0.5, 0.4275], ["O", "1b", 0.1209, 0.5, 0.9308], ["O", "1b", 0.3335, 0.5, 0.7978], ["O", "1b", 0.3421, 0.5, 0.0528], ["O", "1b", 0.6025, 0.5, 0.6943], ["O", "1b", 0.6231, 0.5, 0.1812], ["O", "1b", 0.8377, 0.5, 0.0517], ["O", "1b", 0.843, 0.5, 0.3065]]}}, "notes_on_the_results": {"notes": ["DFT reaches this structure both by itself and after a learned potential has taken the relaxation's first steps. No distortion of lower symmetry was looked for, except any that an order of spins or orbitals brings, so the crystal may be unstable against one.", "The crystal's relaxation began in space group Pm with 28 atoms in the primitive cell, and ended within 0.03 Å of the higher symmetry of space group Pnma.", "Through its 6 O, Mn shares edges with 2 Mn and 2 Fe, and corners with 3 Fe and 5 B. Through its 6 O, Fe shares edges with 2 Mn and 4 Fe, and corners with 3 Mn and 3 B. Through its 3 O, B shares corners with 5 Mn and 3 Fe.", "No other structure of this formula was found to lie lower.", "Occupations of the d shells' natural orbitals, out of 1 for each spin, with U = 2.5 eV on Fe and 1.7 eV on Mn: Mn, majority 1.00 × 2, 0.99, 0.98, 0.97 and minority 0.09 × 2, 0.03 × 2, 0.02; Fe, majority 1.00 × 3, 0.99 × 2 and minority 0.28, 0.25, 0.09, 0.08 × 2.", "The band gap is direct, at Γ. Both edges of the gap belong to the spin of the positive moments."]}, "run_times": {"relaxation_and_ground_state": ["The learned potential PET-OMat, first guess at the structure, which DFT may not use (28 atoms): 12 s on 4 vCPUs (AMD EPYC).", "r²SCAN+U single point, 59 runs (spin-polarised): from 11 s (28 atoms, 40 k-points, light settings) to 46 s (28 atoms, 128 k-points) on 16 vCPUs, summing to 18 min.", "r²SCAN+U single point, 4 runs (28 atoms, spin-polarised): from 39 s (32 k-points) to 58 s (48 k-points, light settings) on 4 vCPUs (Intel Xeon), summing to 3.3 min.", "r²SCAN+U search for the lowest filling of the orbitals, 3 runs (28 atoms, spin-polarised, light settings): from 65 s to 8.8 min (both of those: 12 k-points) on 4 vCPUs, summing to 14 min.", "r²SCAN+U relaxation, 8 runs (spin-polarised): from 32 s (28 atoms, 81 k-points, 2 steps) to 1.9 min (28 atoms, 144 k-points, 13 steps) on 16 vCPUs (AMD EPYC), summing to 8.2 min.", "r²SCAN+U single point (28 atoms, 32 k-points, spin-polarised): 48 s on 16 vCPUs (AMD EPYC).", "r²SCAN+U single point with band energies, 2 runs (28 atoms, 144 k-points, spin-polarised): 35 s (bands at 15 k-points) and 68 s (bands at 119 k-points) on 16 vCPUs (AMD EPYC).", "Together these used 8.7 vCPU-hours."]}}